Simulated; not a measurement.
{"material": "amorphous SiO₂/largely crystalline HfO₂ with an oxide layer of 50% Dy and 50% Ra, at 3.6×10¹⁴ cations/cm²", "family": "thinner and thicker dipole layers between amorphous silica and largely crystalline hafnia", "design": {"dopant": "Ra", "codopant": "Dy", "share": 50, "cations": 4}, "added_cations_1e14_per_cm2": {"Dy": 1.81, "Ra": 1.81}, "method": "Learned potentials made this structure. NEP89 quenched the two films, and PET-MAD relaxed them, and then, with every mass set to 25 u, melted the middle of the stack at 5000 K, held it at 3200 K for 4.5 ps, cooled it to 1400 K in 9 ps and then to 100 K, and relaxed it. r²SCAN in our DFT code at 500 eV (PAW, Γ point, dipole correction) then relaxed it for up to 12 steps, towards 0.12 eV/Å. Atoms tagged 0 stayed where the potentials put them, and those tagged 2 moved as one body. The undoped stacks' and crystalline oxides' values were calculated beforehand in our DFT code, with the same PAW files. A threshold shift is the vacuum step of a blank, which is the same stack with a layer of HfO₂, less this stack's. The learned potential is poor for open 4f shells, so it melted Y in place of Dy, and only the DFT relaxation tells the two apart. There Dy is trivalent, with its 4f electrons held in the core, so their levels are left out of the gap. The blank's layer has as many cations as this one. What HSE06 adds to the blank is taken from a blank with eight. No cell was tested for whether bonds still join the silica to the hafnia.", "check_against_measurements": "At this dose the method failed its check. With La, Al and Y, mean shifts from the blank were 0.165 V off, where predicting no shift gives 0.166, though the three came out in the measured order. From the stack with no layer, which wasn't the check's zero, they were 0.05 V off. The measured values were interpolated or scaled from other doses, and the other elements and quantities are unchecked at this one. Measured with Dy alone, in other stacks: about −0.25 V from a 1 nm cap, of which an unknown share reached the interface (Van Elshocht et al., Journal of Vacuum Science and Technology B 27, 209, 2009). No measured shift was compared for Ra.", "limits": "There is no silicon channel, gate metal or fixed charge, and the layer was put at the interface by hand. The potentials have no explicit long-range electrostatics. PET-MAD's energies favour large dipoles more than r²SCAN's do, so it probably exaggerates differences between layers. The slab's free faces can set its gap. The melt's height is fixed by an assumed volume for each oxide, which the added thickness mostly repeats.", "note": "This is one small glass. Its step scatters from glass to glass by 0.6 to 1.2 V, depending on the layer, so only the mean of many is a prediction. A state's shares are as our DFT code divides it among the atoms, and another division would give other shares.", "caution": "Some of these results are doubtful; see the notes after them.", "zero_of_the_shifts": "The blank only adds HfO₂ to HfO₂, which should shift nothing, yet its vacuum step lies 0.21 ± 0.05 V from that of the stack with no layer, for an unknown cause. So the zero of these shifts is unsure by about that much, and those from the blank were mostly more negative than the measured ones.", "threshold_shift_of_all_cells_V": {"mean": -0.518, "standard_error": 0.079, "cells": 128, "mean_from_the_stack_with_no_layer": -0.305}, "r2SCAN": {"vacuum_step_hafnia_less_silica_eV": -1.076, "slab_gap_eV": 4.009, "highest_filled_state_shares": {"O": 0.95, "Si": 0.0, "Hf": 0.04, "Dy": 0.0, "Ra": 0.0}, "lowest_empty_state_shares": {"O": 0.41, "Si": 0.0, "Hf": 0.59, "Dy": 0.0, "Ra": 0.0}, "threshold_shift_V": -0.915, "largest_force_left_eV_per_angstrom": 0.112, "dopants": {"Dy": {"effective_coordination_number": 5.16, "oxygen_bond_angstrom": 2.241, "share_of_its_oxygens_on_Si": 0.44, "share_of_its_oxygens_on_Hf": 0.67}, "Ra": {"effective_coordination_number": 4.99, "oxygen_bond_angstrom": 2.787, "share_of_its_oxygens_on_Si": 0.08, "share_of_its_oxygens_on_Hf": 0.92}}, "Si_O_Si_bridges": 46, "oxygens_on_one_Si": 4, "O_O_bonds": 0}, "structure_from_the_learned_potentials": {"cell_angstrom": [10.5, 10.5, 28.0], "elements": "O O O Si O Si O Si O O O Si Si O Si O Si O O Si O O O Si Si O O O Si Si O Si O Si O Si O Si O Si O O Si O Si O O O O Si O O O O O O O O O O Si O Si O Si O O O O O Si O Hf Hf O Hf O O O O O O Hf O Hf Hf O Hf O Hf O O O O O Hf Hf Hf O O Hf O Hf O O O O Hf Hf O O O Hf O O O Hf O O Hf O O O Hf O O O O O O Hf O Hf O O O Hf O O Hf O O Hf O Dy O O O O Dy O Ra Ra", "tags": "111010011010001111101001000000111001010101100100101101010011110010001110222112122122121111221112111212121121212122121122212221212111212212121221111111111", "positions_angstrom": [[2.475, 5.755, 9.855], [2.773, 5.4, 12.401], [4.575, 0.987, 9.852], [3.048, 6.274, 8.446], [5.8, 5.851, 9.87], [3.704, 4.766, 5.981], [3.866, 1.414, 7.491], [4.756, 2.398, 10.684], [3.416, 10.263, 12.638], [5.513, 8.206, 5.366], [7.234, 7.817, 12.45], [8.765, 9.824, 6.299], [5.03, 0.634, 8.308], [2.208, 0.648, 5.542], [2.52, 9.378, 11.535], [4.662, 1.963, 12.223], [5.678, 7.244, 9.02], [4.945, 6.579, 13.091], [8.347, 1.451, 9.816], [8.962, 6.721, 6.49], [3.266, 7.911, 11.511], [8.94, 5.704, 7.77], [10.147, 10.12, 5.454], [3.402, 6.895, 12.761], [7.987, 1.631, 8.285], [7.657, 6.452, 5.519], [0.04, 3.918, 8.927], [5.44, 9.821, 7.416], [5.764, 9.775, 5.809], [8.961, 4.293, 8.566], [5.868, 10.034, 11.917], [6.972, 9.032, 11.352], [1.28, 1.62, 9.11], [3.611, 1.467, 5.891], [2.461, 5.691, 5.378], [6.547, 6.403, 13.099], [8.666, 0.412, 7.488], [4.897, 0.47, 12.82], [1.766, 6.825, 7.625], [1.192, 10.466, 9.054], [6.324, 6.992, 7.563], [8.181, 4.584, 9.935], [2.568, 4.612, 10.968], [6.371, 1.542, 8.358], [6.106, 6.777, 5.958], [10.264, 1.722, 11.177], [8.414, 3.063, 7.636], [5.112, 5.533, 5.555], [2.401, 9.863, 9.971], [1.471, 6.856, 6.016], [6.438, 8.396, 9.929], [10.276, 10.04, 9.71], [4.819, 0.511, 5.214], [2.732, 7.597, 14.071], [8.879, 8.308, 6.895], [6.124, 3.229, 10.463], [3.632, 4.993, 7.601], [3.628, 3.132, 5.568], [1.061, 9.317, 12.17], [1.258, 3.691, 11.167], [9.335, 0.466, 10.624], [6.92, 5.162, 12.134], [1.202, 9.896, 5.961], [1.726, 8.403, 5.481], [6.72, 4.713, 10.596], [1.096, 9.805, 7.565], [4.09, 7.516, 8.644], [7.354, 10.024, 5.482], [5.621, 0.817, 14.212], [3.649, 3.543, 10.449], [0.525, 2.734, 10.062], [10.402, 6.494, 5.748], [4.12, 9.298, 22.352], [9.377, 9.294, 22.364], [5.267, 0.545, 22.786], [4.779, 9.164, 19.074], [3.888, 4.403, 18.414], [0.34, 2.293, 20.967], [10.097, 7.718, 15.188], [5.592, 5.797, 20.967], [5.263, 4.048, 22.781], [4.023, 7.399, 19.081], [4.116, 5.795, 22.351], [8.123, 2.294, 20.781], [5.799, 0.299, 16.093], [1.458, 0.545, 21.249], [2.432, 2.312, 17.48], [3.957, 8.294, 15.675], [3.721, 6.481, 16.599], [10.052, 5.55, 18.959], [0.343, 9.295, 20.969], [8.118, 5.797, 20.78], [1.206, 0.684, 19.079], [1.16, 7.22, 19.118], [5.191, 9.0, 17.199], [1.453, 7.544, 21.245], [0.243, 2.396, 18.556], [4.03, 2.458, 18.725], [0.999, 0.533, 15.633], [2.827, 0.55, 22.725], [2.194, 0.203, 17.239], [0.02, 7.54, 22.779], [2.784, 6.043, 18.431], [5.262, 7.546, 22.782], [2.036, 8.677, 16.646], [5.412, 1.969, 17.396], [8.081, 0.546, 22.742], [9.396, 0.685, 16.225], [4.117, 2.295, 22.354], [7.624, 9.696, 16.666], [2.866, 5.792, 20.762], [9.097, 1.036, 18.492], [1.454, 4.043, 21.247], [2.872, 9.306, 20.764], [3.769, 0.346, 18.689], [5.598, 9.298, 20.972], [7.41, 2.224, 18.343], [3.717, 10.48, 15.881], [2.823, 4.047, 22.72], [9.375, 2.291, 22.364], [0.338, 5.792, 20.964], [6.728, 8.014, 19.141], [8.077, 7.546, 22.737], [6.708, 4.046, 21.263], [0.02, 4.042, 22.781], [5.7, 8.784, 14.837], [2.87, 2.293, 20.763], [6.459, 3.793, 19.151], [2.824, 7.547, 22.714], [10.358, 2.502, 16.633], [8.258, 9.349, 18.597], [0.791, 5.687, 17.187], [9.372, 5.792, 22.363], [10.043, 9.539, 17.465], [8.077, 4.045, 22.737], [8.127, 9.303, 20.781], [0.287, 7.707, 17.022], [0.024, 0.542, 22.784], [9.102, 3.843, 18.62], [6.712, 0.547, 21.266], [9.084, 7.176, 18.169], [5.597, 2.296, 20.973], [6.707, 7.546, 21.264], [9.243, 10.218, 14.473], [7.913, 8.464, 14.731], [6.709, 0.337, 19.131], [7.63, 1.766, 16.366], [8.371, 9.88, 11.37], [7.173, 6.328, 14.561], [0.818, 9.344, 14.246], [1.189, 4.175, 19.197], [1.781, 3.836, 15.352], [6.269, 5.859, 17.497]]}, "structure_after_r2SCAN": {"cell_angstrom": [10.5, 10.5, 28.0], "elements": "O O O Si O Si O Si O O O Si Si O Si O Si O O Si O O O Si Si O O O Si Si O Si O Si O Si O Si O Si O O Si O Si O O O O Si O O O O O O O O O O Si O Si O Si O O O O O Si O Hf Hf O Hf O O O O O O Hf O Hf Hf O Hf O Hf O O O O O Hf Hf Hf O O Hf O Hf O O O O Hf Hf O O O Hf O O O Hf O O Hf O O O Hf O O O O O O Hf O Hf O O O Hf O O Hf O O Hf O Dy O O O O Dy O Ra Ra", "tags": "111010011010001111101001000000111001010101100100101101010011110010001110222112122122121111221112111212121121212122121122212221212111212212121221111111111", "positions_angstrom": [[2.515, 5.671, 9.834], [2.688, 5.342, 12.373], [4.575, 0.903, 9.857], [3.048, 6.274, 8.446], [5.774, 5.798, 9.82], [3.704, 4.766, 5.981], [3.866, 1.414, 7.491], [4.773, 2.3, 10.715], [3.323, 10.292, 12.584], [5.513, 8.206, 5.366], [7.227, 7.652, 12.464], [8.765, 9.824, 6.299], [5.03, 0.634, 8.308], [2.208, 0.648, 5.542], [2.398, 9.356, 11.582], [4.87, 1.838, 12.243], [5.671, 7.22, 9.025], [4.871, 6.511, 12.948], [8.342, 1.44, 9.816], [8.962, 6.721, 6.49], [3.134, 7.888, 11.513], [8.94, 5.704, 7.77], [10.147, 10.12, 5.454], [3.313, 6.822, 12.711], [7.987, 1.631, 8.285], [7.657, 6.452, 5.519], [0.04, 3.918, 8.927], [5.44, 9.821, 7.416], [5.764, 9.775, 5.809], [8.961, 4.293, 8.566], [5.819, 9.837, 12.082], [6.945, 8.921, 11.428], [1.202, 1.586, 9.081], [3.611, 1.467, 5.891], [2.461, 5.691, 5.378], [6.452, 6.243, 13.043], [8.666, 0.412, 7.488], [4.836, 0.344, 12.89], [1.766, 6.825, 7.625], [1.125, 10.435, 9.064], [6.324, 6.992, 7.563], [8.159, 4.556, 9.921], [2.537, 4.538, 10.965], [6.371, 1.542, 8.358], [6.106, 6.777, 5.958], [10.242, 1.661, 11.185], [8.414, 3.063, 7.636], [5.112, 5.533, 5.555], [2.297, 9.851, 10.02], [1.471, 6.856, 6.016], [6.417, 8.341, 9.972], [10.202, 9.993, 9.694], [4.819, 0.511, 5.214], [2.661, 7.452, 14.057], [8.879, 8.308, 6.895], [6.078, 3.171, 10.349], [3.632, 4.993, 7.601], [3.628, 3.132, 5.568], [0.961, 9.278, 12.264], [1.206, 3.649, 11.134], [9.285, 0.415, 10.637], [6.835, 5.012, 12.084], [1.202, 9.896, 5.961], [1.726, 8.403, 5.481], [6.675, 4.642, 10.531], [1.096, 9.805, 7.565], [4.09, 7.516, 8.644], [7.354, 10.024, 5.482], [5.31, 0.623, 14.392], [3.609, 3.405, 10.578], [0.475, 2.693, 10.052], [10.402, 6.494, 5.748], [3.976, 8.71, 22.458], [9.233, 8.706, 22.47], [5.123, -0.042, 22.892], [4.652, 8.566, 19.166], [3.723, 3.824, 18.463], [0.197, 1.706, 21.074], [9.94, 7.246, 15.219], [5.448, 5.209, 21.073], [5.119, 3.46, 22.887], [3.872, 6.808, 19.143], [3.972, 5.207, 22.458], [7.979, 1.706, 20.887], [5.639, -0.19, 16.166], [1.314, -0.042, 21.356], [2.211, 1.708, 17.629], [3.831, 7.832, 15.782], [3.548, 5.978, 16.627], [9.914, 4.996, 19.055], [0.2, 8.707, 21.075], [7.974, 5.209, 20.887], [1.018, 0.095, 19.214], [1.016, 6.621, 19.212], [5.083, 8.419, 17.292], [1.309, 6.956, 21.352], [0.086, 1.842, 18.682], [3.805, 1.884, 18.839], [0.85, 0.034, 15.766], [2.683, -0.038, 22.831], [1.994, -0.413, 17.403], [-0.124, 6.952, 22.885], [2.628, 5.465, 18.438], [5.118, 6.958, 22.889], [1.873, 8.106, 16.701], [5.247, 1.383, 17.598], [7.937, -0.042, 22.849], [9.234, 0.165, 16.364], [3.973, 1.707, 22.46], [7.499, 9.168, 16.792], [2.722, 5.204, 20.869], [8.932, 0.457, 18.585], [1.31, 3.456, 21.353], [2.728, 8.718, 20.87], [3.587, -0.269, 18.802], [5.454, 8.71, 21.079], [7.23, 1.653, 18.485], [3.551, 9.938, 16.059], [2.679, 3.459, 22.826], [9.231, 1.703, 22.47], [0.194, 5.204, 21.07], [6.585, 7.452, 19.256], [7.934, 6.958, 22.844], [6.564, 3.458, 21.369], [-0.124, 3.454, 22.888], [5.572, 8.53, 14.905], [2.726, 1.705, 20.869], [6.33, 3.235, 19.284], [2.68, 6.96, 22.821], [10.129, 1.972, 16.773], [8.13, 8.778, 18.704], [0.627, 5.125, 17.252], [9.228, 5.204, 22.469], [9.933, 8.976, 17.554], [7.933, 3.457, 22.843], [7.983, 8.715, 20.888], [0.114, 7.129, 17.048], [-0.12, -0.045, 22.89], [8.97, 3.274, 18.768], [6.568, -0.041, 21.373], [8.937, 6.615, 18.234], [5.453, 1.708, 21.08], [6.563, 6.959, 21.37], [9.095, 9.784, 14.555], [7.782, 8.058, 14.861], [6.566, -0.255, 19.254], [7.435, 1.192, 16.486], [8.296, 9.844, 11.373], [6.985, 6.038, 14.52], [0.668, 8.918, 14.327], [1.048, 3.608, 19.3], [1.526, 3.059, 15.45], [6.096, 5.327, 17.662]]}, "notes_on_the_results": {"known_limit": "Where our DFT code holds a lanthanide's 4f shell in the core, it uses pslibrary's PAW files with an added f projector. That projector was set by agreement with VASP, so a repeat in VASP isn't wholly independent. "}, "run_times": ["melt and quench of 2 cells with the learned potential PET-MAD, 64 runs (153 atoms): 2,595 to 5,361 s each on 4 vCPUs (AMD EPYC, Intel Xeon).", "r²SCAN relaxation in our DFT code, 128 runs (153 atoms): 208 to 2,687 s each on 16 vCPUs (AMD EPYC, Intel Xeon).", "HSE06 single point in our DFT code, 4 runs (153 atoms): 413 to 945 s each on 16 vCPUs (AMD EPYC, Intel Xeon)."]}